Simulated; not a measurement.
{"series": "Dopants on 2.78% of the O sites of β-Ga₂O₃ (1.6×10²¹ cm⁻³)", "what_changes": "the dopant", "about": "These values are gathered from the members' own records, and the series may have further members that aren't given here. A pair of members is compared in the methods that have both. The methods disagree on it if two put it in opposite orders, each by more than any stated margin, and it's otherwise too close to tell if one is within that margin. Signs are counted likewise. A percentage is null where the mean size is within the margin. Agreement between methods doesn't show that they're right.", "quantities": [{"quantity": "free electrons for each dopant, with holes negative", "methods_and_checks": ["Plane-wave PAW calculations in VASP 6.6.1 (our patched build) of ordered supercells with the undoped lattice, on r²SCAN's structures (with rVV10 in a layered host), with no spin–orbit coupling. Our own script unfolds their bands onto the host's."], "members": [{"member": "H", "note": "It takes the site O 4i, beside 3 Ga (1 of them tetrahedral). Another site or form lies close, and the other methods might prefer it. In HSE06, r²SCAN, TASK and LAK its effect on the Fermi level is uncertain. In TASK it mixes so much with the band that its mass is rough.", "HSE06": 1.0, "r²SCAN": 1.0, "TASK": 1.0, "LAK": 1.0}, {"member": "F", "note": "It takes the site O 4i, beside 3 Ga (1 of them tetrahedral). Another site or form lies close, and the other methods might prefer it.", "HSE06": 1.0, "r²SCAN": 1.0, "TASK": 1.0, "LAK": 1.0}, {"member": "S", "note": "It takes the site O 4i, beside 3 Ga (1 of them tetrahedral). In HSE06, r²SCAN, TASK and LAK a band edge isn't well defined.", "HSE06": 0.0, "r²SCAN": 0.0, "TASK": 0.0, "LAK": 0.0}, {"member": "Cl", "note": "It takes the site O 4i, beside 3 Ga (1 of them tetrahedral).", "HSE06": 1.0, "r²SCAN": 1.0, "TASK": 1.0, "LAK": 1.0}, {"member": "Se", "note": "It takes the site O 4i, beside 3 Ga (1 of them tetrahedral). In HSE06, r²SCAN, TASK and LAK other states lie between the host's edges, so the cell's own gap is narrower.", "HSE06": 0.0, "r²SCAN": 0.0, "TASK": 0.0, "LAK": 0.0}, {"member": "Br", "note": "It takes the site O 4i, beside 3 Ga (1 of them tetrahedral).", "HSE06": 1.0, "r²SCAN": 1.0, "TASK": 1.0, "LAK": 1.0}, {"member": "I", "note": "It takes the site O 4i, beside 3 Ga (1 of them tetrahedral). In HSE06, r²SCAN, TASK and LAK its effect on the Fermi level is uncertain. In r²SCAN, TASK and LAK a band edge isn't well defined.", "HSE06": 1.0, "r²SCAN": 1.0, "TASK": 1.0, "LAK": 1.0}], "agreement": {"margin": 0.15, "all methods": {"on_each_member's_sign": {"agree": 5, "disagree": 0, "too_close_to_tell": 2}, "on_each_pair's_order": {"agree": 10, "disagree": 0, "too_close_to_tell": 11}}, "r²SCAN against HSE06": {"on_each_member's_sign": {"agree": 5, "disagree": 0, "too_close_to_tell": 2}, "on_each_pair's_order": {"agree": 10, "disagree": 0, "too_close_to_tell": 11}, "mean_difference": 0.0, "mean_absolute_difference_as_percent_of_the_mean_size": 0.0, "mean_absolute_difference_in_changes_between_members_as_percent_of_their_mean_size": 0.0}, "TASK against HSE06": {"on_each_member's_sign": {"agree": 5, "disagree": 0, "too_close_to_tell": 2}, "on_each_pair's_order": {"agree": 10, "disagree": 0, "too_close_to_tell": 11}, "mean_difference": 0.0, "mean_absolute_difference_as_percent_of_the_mean_size": 0.0, "mean_absolute_difference_in_changes_between_members_as_percent_of_their_mean_size": 0.0}, "LAK against HSE06": {"on_each_member's_sign": {"agree": 5, "disagree": 0, "too_close_to_tell": 2}, "on_each_pair's_order": {"agree": 10, "disagree": 0, "too_close_to_tell": 11}, "mean_difference": 0.0, "mean_absolute_difference_as_percent_of_the_mean_size": 0.0, "mean_absolute_difference_in_changes_between_members_as_percent_of_their_mean_size": 0.0}}}, {"quantity": "the gap between the cell's own filled and empty bands, at the undoped lattice, in eV", "methods_and_checks": ["Plane-wave PAW calculations in VASP 6.6.1 (our patched build) of ordered supercells with the undoped lattice, on r²SCAN's structures (with rVV10 in a layered host), with no spin–orbit coupling. Our own script unfolds their bands onto the host's. It's over the k-points that were run, and counts the dopant's own bands. It's negative where they overlap, and isn't given where the carriers are clearly free or a band is partly filled. "], "members": [{"member": "H", "note": "It takes the site O 4i, beside 3 Ga (1 of them tetrahedral). Another site or form lies close, and the other methods might prefer it. In HSE06, r²SCAN, TASK and LAK its effect on the Fermi level is uncertain. In TASK it mixes so much with the band that its mass is rough."}, {"member": "F", "note": "It takes the site O 4i, beside 3 Ga (1 of them tetrahedral). Another site or form lies close, and the other methods might prefer it."}, {"member": "S", "note": "It takes the site O 4i, beside 3 Ga (1 of them tetrahedral). In HSE06, r²SCAN, TASK and LAK a band edge isn't well defined.", "HSE06": 3.595, "r²SCAN": 2.636, "TASK": 3.67, "LAK": 2.963}, {"member": "Cl", "note": "It takes the site O 4i, beside 3 Ga (1 of them tetrahedral)."}, {"member": "Se", "note": "It takes the site O 4i, beside 3 Ga (1 of them tetrahedral). In HSE06, r²SCAN, TASK and LAK other states lie between the host's edges, so the cell's own gap is narrower.", "HSE06": 3.194, "r²SCAN": 2.315, "TASK": 3.324, "LAK": 2.631}, {"member": "Br", "note": "It takes the site O 4i, beside 3 Ga (1 of them tetrahedral)."}, {"member": "I", "note": "It takes the site O 4i, beside 3 Ga (1 of them tetrahedral). In HSE06, r²SCAN, TASK and LAK its effect on the Fermi level is uncertain. In r²SCAN, TASK and LAK a band edge isn't well defined."}], "agreement": {"margin": 0.01, "all methods": {"on_each_member's_sign": {"agree": 2, "disagree": 0}, "on_each_pair's_order": {"agree": 1, "disagree": 0}}, "r²SCAN against HSE06": {"on_each_member's_sign": {"agree": 2, "disagree": 0}, "on_each_pair's_order": {"agree": 1, "disagree": 0}, "mean_difference": -0.919, "mean_absolute_difference_as_percent_of_the_mean_size": 27.1, "mean_absolute_difference_in_changes_between_members_as_percent_of_their_mean_size": 20.0}, "TASK against HSE06": {"on_each_member's_sign": {"agree": 2, "disagree": 0}, "on_each_pair's_order": {"agree": 1, "disagree": 0}, "mean_difference": 0.102, "mean_absolute_difference_as_percent_of_the_mean_size": 3.0, "mean_absolute_difference_in_changes_between_members_as_percent_of_their_mean_size": 13.7}, "LAK against HSE06": {"on_each_member's_sign": {"agree": 2, "disagree": 0}, "on_each_pair's_order": {"agree": 1, "disagree": 0}, "mean_difference": -0.598, "mean_absolute_difference_as_percent_of_the_mean_size": 17.6, "mean_absolute_difference_in_changes_between_members_as_percent_of_their_mean_size": 17.2}}}, {"quantity": "the change in the gap between the host's band edges, at the undoped lattice, in eV", "methods_and_checks": ["Plane-wave PAW calculations in VASP 6.6.1 (our patched build) of ordered supercells with the undoped lattice, on r²SCAN's structures (with rVV10 in a layered host), with no spin–orbit coupling. Our own script unfolds their bands onto the host's. None of these functionals has the carriers' dynamical screening, which narrows a real doped crystal's gap, and only the hybrid has part of their exchange. The gap's narrowing by carriers missed our check: for Si in β-Ga₂O₃ and Zn in GaAs, HSE06 gave only about 12% of that inferred from measurements, and the meta-GGAs about 5%. For 11 isovalent dopants in tetrahedral hosts and In₂O₃, HSE06's change of gap, with the lattice free, always had the measured sign, and a median error of 0.02 eV, or 18% (15 to 34% in the meta-GGAs). It missed our check on the differences between one host's dopants. The array's shape matters. For 147 dopants in two shapes of cell, scaled to one concentration, r²SCAN's change of gap differed by a median of 0.012 eV (28% of it), and for one in ten by over 0.04 eV, or more than its own size. The edges are the host's own, at a point 0.70 Å⁻¹ from Γ and at Γ, and each is the mean of any states that the dopant splits, at one k-point of the cell. Its own states, a split-off one or another valley may lie further into the gap."], "members": [{"member": "H", "note": "It takes the site O 4i, beside 3 Ga (1 of them tetrahedral). Another site or form lies close, and the other methods might prefer it. In HSE06, r²SCAN, TASK and LAK its effect on the Fermi level is uncertain. In TASK it mixes so much with the band that its mass is rough.", "HSE06": 0.075, "r²SCAN": 0.221, "TASK": 0.156, "LAK": 0.216}, {"member": "F", "note": "It takes the site O 4i, beside 3 Ga (1 of them tetrahedral). Another site or form lies close, and the other methods might prefer it.", "HSE06": -0.24, "r²SCAN": -0.091, "TASK": -0.117, "LAK": -0.092}, {"member": "S", "note": "It takes the site O 4i, beside 3 Ga (1 of them tetrahedral). In HSE06, r²SCAN, TASK and LAK a band edge isn't well defined."}, {"member": "Cl", "note": "It takes the site O 4i, beside 3 Ga (1 of them tetrahedral).", "HSE06": -0.162, "r²SCAN": -0.004, "TASK": -0.051, "LAK": 0.013}, {"member": "Se", "note": "It takes the site O 4i, beside 3 Ga (1 of them tetrahedral). In HSE06, r²SCAN, TASK and LAK other states lie between the host's edges, so the cell's own gap is narrower.", "HSE06": 0.244, "r²SCAN": 0.263, "TASK": 0.252, "LAK": 0.279}, {"member": "Br", "note": "It takes the site O 4i, beside 3 Ga (1 of them tetrahedral).", "HSE06": -0.324, "r²SCAN": -0.096, "TASK": -0.143, "LAK": -0.066}, {"member": "I", "note": "It takes the site O 4i, beside 3 Ga (1 of them tetrahedral). In HSE06, r²SCAN, TASK and LAK its effect on the Fermi level is uncertain. In r²SCAN, TASK and LAK a band edge isn't well defined.", "HSE06": -0.004}], "agreement": {"margin": 0.01, "all methods": {"on_each_member's_sign": {"agree": 4, "disagree": 1}, "on_each_pair's_order": {"agree": 9, "disagree": 1}}, "r²SCAN against HSE06": {"on_each_member's_sign": {"agree": 4, "disagree": 0, "too_close_to_tell": 1}, "on_each_pair's_order": {"agree": 9, "disagree": 0, "too_close_to_tell": 1}, "mean_difference": 0.14, "mean_absolute_difference_as_percent_of_the_mean_size": 67.0, "mean_absolute_difference_in_changes_between_members_as_percent_of_their_mean_size": 29.6}, "TASK against HSE06": {"on_each_member's_sign": {"agree": 5, "disagree": 0}, "on_each_pair's_order": {"agree": 10, "disagree": 0}, "mean_difference": 0.101, "mean_absolute_difference_as_percent_of_the_mean_size": 48.2, "mean_absolute_difference_in_changes_between_members_as_percent_of_their_mean_size": 26.7}, "LAK against HSE06": {"on_each_member's_sign": {"agree": 4, "disagree": 1}, "on_each_pair's_order": {"agree": 9, "disagree": 1}, "mean_difference": 0.151, "mean_absolute_difference_as_percent_of_the_mean_size": 72.4, "mean_absolute_difference_in_changes_between_members_as_percent_of_their_mean_size": 33.1}}}, {"quantity": "the change in the gap once the lattice is free, in eV", "methods_and_checks": ["Plane-wave PAW calculations in VASP 6.6.1 (our patched build) of ordered supercells with the undoped lattice, on r²SCAN's structures (with rVV10 in a layered host), with no spin–orbit coupling. Our own script unfolds their bands onto the host's. None of these functionals has the carriers' dynamical screening, which narrows a real doped crystal's gap, and only the hybrid has part of their exchange. The gap's narrowing by carriers missed our check: for Si in β-Ga₂O₃ and Zn in GaAs, HSE06 gave only about 12% of that inferred from measurements, and the meta-GGAs about 5%. For 11 isovalent dopants in tetrahedral hosts and In₂O₃, HSE06's change of gap, with the lattice free, always had the measured sign, and a median error of 0.02 eV, or 18% (15 to 34% in the meta-GGAs). It missed our check on the differences between one host's dopants. The array's shape matters. For 147 dopants in two shapes of cell, scaled to one concentration, r²SCAN's change of gap differed by a median of 0.012 eV (28% of it), and for one in ten by over 0.04 eV, or more than its own size. The edges are the host's own, at a point 0.70 Å⁻¹ from Γ and at Γ, and each is the mean of any states that the dopant splits, at one k-point of the cell. Its own states, a split-off one or another valley may lie further into the gap. To that is added the undoped host's change of gap, in r²SCAN, under the strain that would free the doped cell."], "members": [{"member": "H", "note": "It takes the site O 4i, beside 3 Ga (1 of them tetrahedral). Another site or form lies close, and the other methods might prefer it. In HSE06, r²SCAN, TASK and LAK its effect on the Fermi level is uncertain. In TASK it mixes so much with the band that its mass is rough.", "HSE06": -0.002, "r²SCAN": 0.144, "TASK": 0.08, "LAK": 0.139}, {"member": "F", "note": "It takes the site O 4i, beside 3 Ga (1 of them tetrahedral). Another site or form lies close, and the other methods might prefer it.", "HSE06": -0.335, "r²SCAN": -0.186, "TASK": -0.213, "LAK": -0.187}, {"member": "S", "note": "It takes the site O 4i, beside 3 Ga (1 of them tetrahedral). In HSE06, r²SCAN, TASK and LAK a band edge isn't well defined."}, {"member": "Cl", "note": "It takes the site O 4i, beside 3 Ga (1 of them tetrahedral).", "HSE06": -0.364, "r²SCAN": -0.206, "TASK": -0.253, "LAK": -0.189}, {"member": "Se", "note": "It takes the site O 4i, beside 3 Ga (1 of them tetrahedral). In HSE06, r²SCAN, TASK and LAK other states lie between the host's edges, so the cell's own gap is narrower.", "HSE06": 0.051, "r²SCAN": 0.069, "TASK": 0.058, "LAK": 0.085}, {"member": "Br", "note": "It takes the site O 4i, beside 3 Ga (1 of them tetrahedral).", "HSE06": -0.569, "r²SCAN": -0.341, "TASK": -0.388, "LAK": -0.311}, {"member": "I", "note": "It takes the site O 4i, beside 3 Ga (1 of them tetrahedral). In HSE06, r²SCAN, TASK and LAK its effect on the Fermi level is uncertain. In r²SCAN, TASK and LAK a band edge isn't well defined.", "HSE06": -0.316}], "agreement": {"margin": 0.01, "all methods": {"on_each_member's_sign": {"agree": 4, "disagree": 0, "too_close_to_tell": 1}, "on_each_pair's_order": {"agree": 8, "disagree": 1, "too_close_to_tell": 1}}, "r²SCAN against HSE06": {"on_each_member's_sign": {"agree": 4, "disagree": 0, "too_close_to_tell": 1}, "on_each_pair's_order": {"agree": 9, "disagree": 1}, "mean_difference": 0.14, "mean_absolute_difference_as_percent_of_the_mean_size": 52.9, "mean_absolute_difference_in_changes_between_members_as_percent_of_their_mean_size": 27.0}, "TASK against HSE06": {"on_each_member's_sign": {"agree": 4, "disagree": 0, "too_close_to_tell": 1}, "on_each_pair's_order": {"agree": 9, "disagree": 1}, "mean_difference": 0.101, "mean_absolute_difference_as_percent_of_the_mean_size": 38.1, "mean_absolute_difference_in_changes_between_members_as_percent_of_their_mean_size": 24.2}, "LAK against HSE06": {"on_each_member's_sign": {"agree": 4, "disagree": 0, "too_close_to_tell": 1}, "on_each_pair's_order": {"agree": 8, "disagree": 1, "too_close_to_tell": 1}, "mean_difference": 0.151, "mean_absolute_difference_as_percent_of_the_mean_size": 57.2, "mean_absolute_difference_in_changes_between_members_as_percent_of_their_mean_size": 30.1}}}, {"quantity": "the Fermi level's depth into the conduction band, in eV", "methods_and_checks": ["Plane-wave PAW calculations in VASP 6.6.1 (our patched build) of ordered supercells with the undoped lattice, on r²SCAN's structures (with rVV10 in a layered host), with no spin–orbit coupling. Our own script unfolds their bands onto the host's. The rise of the absorption edge, or of the Fermi level over the valence edge, missed our check: for 10 donors in oxides and GaN, HSE06's was always above the measured one, by a median of 0.24 eV, or 82%, and the meta-GGAs' by 0.23 to 0.29 eV. It had the right order in 39 of the 41 pairs of one lab's samples that differ by over 0.05 eV. Between two shapes of cell, for 120 donors and acceptors in r²SCAN, the dopant's effect on the Fermi level differed by a median of 0.006 eV (2% of its depth), and for one in ten by over 0.04 eV (9%). Its effect on the mass differed by under 4% of the mass for nine in ten."], "members": [{"member": "H", "note": "It takes the site O 4i, beside 3 Ga (1 of them tetrahedral). Another site or form lies close, and the other methods might prefer it. In HSE06, r²SCAN, TASK and LAK its effect on the Fermi level is uncertain. In TASK it mixes so much with the band that its mass is rough.", "HSE06": 1.114, "r²SCAN": 1.054, "TASK": 0.984, "LAK": 1.04}, {"member": "F", "note": "It takes the site O 4i, beside 3 Ga (1 of them tetrahedral). Another site or form lies close, and the other methods might prefer it.", "HSE06": 1.414, "r²SCAN": 1.345, "TASK": 1.269, "LAK": 1.324}, {"member": "Cl", "note": "It takes the site O 4i, beside 3 Ga (1 of them tetrahedral).", "HSE06": 1.427, "r²SCAN": 1.354, "TASK": 1.275, "LAK": 1.332}, {"member": "Br", "note": "It takes the site O 4i, beside 3 Ga (1 of them tetrahedral).", "HSE06": 1.433, "r²SCAN": 1.36, "TASK": 1.278, "LAK": 1.335}, {"member": "I", "note": "It takes the site O 4i, beside 3 Ga (1 of them tetrahedral). In HSE06, r²SCAN, TASK and LAK its effect on the Fermi level is uncertain. In r²SCAN, TASK and LAK a band edge isn't well defined.", "HSE06": 1.441, "r²SCAN": 1.366, "TASK": 1.286, "LAK": 1.341}], "agreement": {"margin": 0.03, "all methods": {"on_each_member's_sign": {"agree": 5, "disagree": 0}, "on_each_pair's_order": {"agree": 4, "disagree": 0, "too_close_to_tell": 6}}, "r²SCAN against HSE06": {"on_each_member's_sign": {"agree": 5, "disagree": 0}, "on_each_pair's_order": {"agree": 4, "disagree": 0, "too_close_to_tell": 6}, "mean_difference": -0.07, "mean_absolute_difference_as_percent_of_the_mean_size": 5.1, "mean_absolute_difference_in_changes_between_members_as_percent_of_their_mean_size": 5.1}, "TASK against HSE06": {"on_each_member's_sign": {"agree": 5, "disagree": 0}, "on_each_pair's_order": {"agree": 4, "disagree": 0, "too_close_to_tell": 6}, "mean_difference": -0.147, "mean_absolute_difference_as_percent_of_the_mean_size": 10.8, "mean_absolute_difference_in_changes_between_members_as_percent_of_their_mean_size": 8.9}, "LAK against HSE06": {"on_each_member's_sign": {"agree": 5, "disagree": 0}, "on_each_pair's_order": {"agree": 4, "disagree": 0, "too_close_to_tell": 6}, "mean_difference": -0.0914, "mean_absolute_difference_as_percent_of_the_mean_size": 6.7, "mean_absolute_difference_in_changes_between_members_as_percent_of_their_mean_size": 8.9}}}, {"quantity": "the electrons' optical mass, in free electron masses", "methods_and_checks": ["Plane-wave PAW calculations in VASP 6.6.1 (our patched build) of ordered supercells with the undoped lattice, on r²SCAN's structures (with rVV10 in a layered host), with no spin–orbit coupling. Our own script unfolds their bands onto the host's. The masses missed our check against measured plasma energies: for 10 pairs of host and dopant, HSE06's median error was 32%, and the meta-GGAs' 19 to 34%. In HSE06, Mo in In₂O₃ got no mass, and counts as a miss. P in Ge was within 1%, Sn in In₂O₃ about 10% too light, C in GaAs 45% too heavy, and Nb in SrTiO₃ 65% too light. Two labs' masses for Al in ZnO themselves differ by a factor of 1.8. Between two shapes of cell, for 120 donors and acceptors in r²SCAN, the dopant's effect on the Fermi level differed by a median of 0.006 eV (2% of its depth), and for one in ten by over 0.04 eV (9%). Its effect on the mass differed by under 4% of the mass for nine in ten."], "members": [{"member": "H", "note": "It takes the site O 4i, beside 3 Ga (1 of them tetrahedral). Another site or form lies close, and the other methods might prefer it. In HSE06, r²SCAN, TASK and LAK its effect on the Fermi level is uncertain. In TASK it mixes so much with the band that its mass is rough.", "HSE06": 0.582, "r²SCAN": 0.624, "TASK": 0.653, "LAK": 0.626}, {"member": "F", "note": "It takes the site O 4i, beside 3 Ga (1 of them tetrahedral). Another site or form lies close, and the other methods might prefer it.", "HSE06": 0.452, "r²SCAN": 0.486, "TASK": 0.493, "LAK": 0.485}, {"member": "Cl", "note": "It takes the site O 4i, beside 3 Ga (1 of them tetrahedral).", "HSE06": 0.452, "r²SCAN": 0.487, "TASK": 0.496, "LAK": 0.486}, {"member": "Br", "note": "It takes the site O 4i, beside 3 Ga (1 of them tetrahedral).", "HSE06": 0.452, "r²SCAN": 0.487, "TASK": 0.497, "LAK": 0.487}, {"member": "I", "note": "It takes the site O 4i, beside 3 Ga (1 of them tetrahedral). In HSE06, r²SCAN, TASK and LAK its effect on the Fermi level is uncertain. In r²SCAN, TASK and LAK a band edge isn't well defined.", "HSE06": 0.447, "r²SCAN": 0.482, "TASK": 0.49, "LAK": 0.481}], "agreement": {"margin": 0.05, "all methods": {"on_each_member's_sign": {"agree": 5, "disagree": 0}, "on_each_pair's_order": {"agree": 4, "disagree": 0, "too_close_to_tell": 6}}, "r²SCAN against HSE06": {"on_each_member's_sign": {"agree": 5, "disagree": 0}, "on_each_pair's_order": {"agree": 4, "disagree": 0, "too_close_to_tell": 6}, "mean_difference": 0.0362, "mean_absolute_difference_as_percent_of_the_mean_size": 7.6, "mean_absolute_difference_in_changes_between_members_as_percent_of_their_mean_size": 5.9}, "TASK against HSE06": {"on_each_member's_sign": {"agree": 5, "disagree": 0}, "on_each_pair's_order": {"agree": 4, "disagree": 0, "too_close_to_tell": 6}, "mean_difference": 0.0488, "mean_absolute_difference_as_percent_of_the_mean_size": 10.2, "mean_absolute_difference_in_changes_between_members_as_percent_of_their_mean_size": 23.0}, "LAK against HSE06": {"on_each_member's_sign": {"agree": 5, "disagree": 0}, "on_each_pair's_order": {"agree": 4, "disagree": 0, "too_close_to_tell": 6}, "mean_difference": 0.036, "mean_absolute_difference_as_percent_of_the_mean_size": 7.5, "mean_absolute_difference_in_changes_between_members_as_percent_of_their_mean_size": 8.5}}}, {"quantity": "the electrons' optical mass over that of the undoped host's rigid bands with as many, less one, in %", "methods_and_checks": ["Plane-wave PAW calculations in VASP 6.6.1 (our patched build) of ordered supercells with the undoped lattice, on r²SCAN's structures (with rVV10 in a layered host), with no spin–orbit coupling. Our own script unfolds their bands onto the host's. Between two shapes of cell, for 120 donors and acceptors in r²SCAN, the dopant's effect on the Fermi level differed by a median of 0.006 eV (2% of its depth), and for one in ten by over 0.04 eV (9%). Its effect on the mass differed by under 4% of the mass for nine in ten."], "members": [{"member": "H", "note": "It takes the site O 4i, beside 3 Ga (1 of them tetrahedral). Another site or form lies close, and the other methods might prefer it. In HSE06, r²SCAN, TASK and LAK its effect on the Fermi level is uncertain. In TASK it mixes so much with the band that its mass is rough.", "HSE06": 25.0, "r²SCAN": 29.0, "TASK": 33.0, "LAK": 30.0}, {"member": "F", "note": "It takes the site O 4i, beside 3 Ga (1 of them tetrahedral). Another site or form lies close, and the other methods might prefer it.", "HSE06": -3.0, "r²SCAN": 0.0, "TASK": 0.0, "LAK": 0.0}, {"member": "Cl", "note": "It takes the site O 4i, beside 3 Ga (1 of them tetrahedral).", "HSE06": -3.0, "r²SCAN": 1.0, "TASK": 1.0, "LAK": 1.0}, {"member": "Br", "note": "It takes the site O 4i, beside 3 Ga (1 of them tetrahedral).", "HSE06": -3.0, "r²SCAN": 1.0, "TASK": 1.0, "LAK": 1.0}, {"member": "I", "note": "It takes the site O 4i, beside 3 Ga (1 of them tetrahedral). In HSE06, r²SCAN, TASK and LAK its effect on the Fermi level is uncertain. In r²SCAN, TASK and LAK a band edge isn't well defined.", "HSE06": -4.0, "r²SCAN": -1.0, "TASK": 0.0, "LAK": 0.0}], "agreement": {"margin": 8.0, "all methods": {"on_each_member's_sign": {"agree": 1, "disagree": 0, "too_close_to_tell": 4}, "on_each_pair's_order": {"agree": 4, "disagree": 0, "too_close_to_tell": 6}}, "r²SCAN against HSE06": {"on_each_member's_sign": {"agree": 1, "disagree": 0, "too_close_to_tell": 4}, "on_each_pair's_order": {"agree": 4, "disagree": 0, "too_close_to_tell": 6}, "mean_difference": 3.6, "mean_absolute_difference_as_percent_of_the_mean_size": null, "mean_absolute_difference_in_changes_between_members_as_percent_of_their_mean_size": 5.2}, "TASK against HSE06": {"on_each_member's_sign": {"agree": 1, "disagree": 0, "too_close_to_tell": 4}, "on_each_pair's_order": {"agree": 4, "disagree": 0, "too_close_to_tell": 6}, "mean_difference": 4.6, "mean_absolute_difference_as_percent_of_the_mean_size": null, "mean_absolute_difference_in_changes_between_members_as_percent_of_their_mean_size": 17.2}, "LAK against HSE06": {"on_each_member's_sign": {"agree": 1, "disagree": 0, "too_close_to_tell": 4}, "on_each_pair's_order": {"agree": 4, "disagree": 0, "too_close_to_tell": 6}, "mean_difference": 4.0, "mean_absolute_difference_as_percent_of_the_mean_size": null, "mean_absolute_difference_in_changes_between_members_as_percent_of_their_mean_size": 6.9}}}, {"quantity": "the rise of the vertical absorption edge with electrons, at the undoped lattice, in eV", "methods_and_checks": ["Plane-wave PAW calculations in VASP 6.6.1 (our patched build) of ordered supercells with the undoped lattice, on r²SCAN's structures (with rVV10 in a layered host), with no spin–orbit coupling. Our own script unfolds their bands onto the host's. None of these functionals has the carriers' dynamical screening, which narrows a real doped crystal's gap, and only the hybrid has part of their exchange. The rise of the absorption edge, or of the Fermi level over the valence edge, missed our check: for 10 donors in oxides and GaN, HSE06's was always above the measured one, by a median of 0.24 eV, or 82%, and the meta-GGAs' by 0.23 to 0.29 eV. It had the right order in 39 of the 41 pairs of one lab's samples that differ by over 0.05 eV."], "members": [{"member": "H", "note": "It takes the site O 4i, beside 3 Ga (1 of them tetrahedral). Another site or form lies close, and the other methods might prefer it. In HSE06, r²SCAN, TASK and LAK its effect on the Fermi level is uncertain. In TASK it mixes so much with the band that its mass is rough.", "HSE06": 1.203, "r²SCAN": 1.28, "TASK": 1.147, "LAK": 1.26}, {"member": "F", "note": "It takes the site O 4i, beside 3 Ga (1 of them tetrahedral). Another site or form lies close, and the other methods might prefer it.", "HSE06": 1.188, "r²SCAN": 1.26, "TASK": 1.159, "LAK": 1.237}, {"member": "Cl", "note": "It takes the site O 4i, beside 3 Ga (1 of them tetrahedral).", "HSE06": 1.28, "r²SCAN": 1.356, "TASK": 1.231, "LAK": 1.35}, {"member": "Br", "note": "It takes the site O 4i, beside 3 Ga (1 of them tetrahedral).", "HSE06": 1.123, "r²SCAN": 1.269, "TASK": 1.142, "LAK": 1.273}, {"member": "I", "note": "It takes the site O 4i, beside 3 Ga (1 of them tetrahedral). In HSE06, r²SCAN, TASK and LAK its effect on the Fermi level is uncertain. In r²SCAN, TASK and LAK a band edge isn't well defined.", "HSE06": 1.451}], "agreement": {"margin": 0.03, "all methods": {"on_each_member's_sign": {"agree": 4, "disagree": 0}, "on_each_pair's_order": {"agree": 3, "disagree": 1, "too_close_to_tell": 2}}, "r²SCAN against HSE06": {"on_each_member's_sign": {"agree": 4, "disagree": 0}, "on_each_pair's_order": {"agree": 3, "disagree": 0, "too_close_to_tell": 3}, "mean_difference": 0.0927, "mean_absolute_difference_as_percent_of_the_mean_size": 7.7, "mean_absolute_difference_in_changes_between_members_as_percent_of_their_mean_size": 45.9}, "TASK against HSE06": {"on_each_member's_sign": {"agree": 4, "disagree": 0}, "on_each_pair's_order": {"agree": 3, "disagree": 0, "too_close_to_tell": 3}, "mean_difference": -0.0287, "mean_absolute_difference_as_percent_of_the_mean_size": 3.2, "mean_absolute_difference_in_changes_between_members_as_percent_of_their_mean_size": 50.4}, "LAK against HSE06": {"on_each_member's_sign": {"agree": 4, "disagree": 0}, "on_each_pair's_order": {"agree": 3, "disagree": 1, "too_close_to_tell": 2}, "mean_difference": 0.0815, "mean_absolute_difference_as_percent_of_the_mean_size": 6.8, "mean_absolute_difference_in_changes_between_members_as_percent_of_their_mean_size": 65.0}}}, {"quantity": "the lattice's mean linear strain over the dopants' density, in Å³", "methods_and_checks": ["r²SCAN in VASP 6.6.1 (our patched build): the stress of an ordered supercell, relaxed at the undoped lattice, over the host's stiffness. Against measured lattices, for 17 dopants in Si, Ge, diamond, GaAs, GaSb and two oxides, the median error in the strain over the dopants' density was 0.25 Å³, or 9%, with every sign right, which passed our check. In those oxides, Nb's in SrTiO₃ was 1% too large, and Sn's in In₂O₃ 37% too small. It has no layered host."], "members": [{"member": "H", "note": "It takes the site O 4i, beside 3 Ga (1 of them tetrahedral). Another site or form lies close, and the other methods might prefer it. In HSE06, r²SCAN, TASK and LAK its effect on the Fermi level is uncertain. In TASK it mixes so much with the band that its mass is rough.", "r²SCAN": 2.05}, {"member": "F", "note": "It takes the site O 4i, beside 3 Ga (1 of them tetrahedral). Another site or form lies close, and the other methods might prefer it.", "r²SCAN": 2.52}, {"member": "S", "note": "It takes the site O 4i, beside 3 Ga (1 of them tetrahedral). In HSE06, r²SCAN, TASK and LAK a band edge isn't well defined.", "r²SCAN": 3.68}, {"member": "Cl", "note": "It takes the site O 4i, beside 3 Ga (1 of them tetrahedral).", "r²SCAN": 5.3}, {"member": "Se", "note": "It takes the site O 4i, beside 3 Ga (1 of them tetrahedral). In HSE06, r²SCAN, TASK and LAK other states lie between the host's edges, so the cell's own gap is narrower.", "r²SCAN": 5.06}, {"member": "Br", "note": "It takes the site O 4i, beside 3 Ga (1 of them tetrahedral).", "r²SCAN": 6.38}, {"member": "I", "note": "It takes the site O 4i, beside 3 Ga (1 of them tetrahedral). In HSE06, r²SCAN, TASK and LAK its effect on the Fermi level is uncertain. In r²SCAN, TASK and LAK a band edge isn't well defined.", "r²SCAN": 8.07}]}, {"quantity": "the scattering potential for electrons, in eV Å³", "methods_and_checks": ["Plane-wave PAW calculations in VASP 6.6.1 (our patched build) of ordered supercells with the undoped lattice, on r²SCAN's structures (with rVV10 in a layered host), with no spin–orbit coupling. Our own script unfolds their bands onto the host's. The array folds host states near the conduction edge onto each other, and the dopant's self-consistent potential mixes them. The scattering potential is the root-mean-square matrix element between those that first become nearly level, about 1.21 eV from the edge and 0.67 Å⁻¹ apart, times the cell's volume. Where a second band is nearly level at the same wavevector, the mean includes the element with it too, which may be zero by symmetry. In the Born approximation the rate of scattering between them goes as its square. It isn't a mobility, and says nothing of scattering between other states. It's left out where the dopant mixes them strongly with further levels. It hasn't been checked against measurements."], "members": [{"member": "H", "note": "It takes the site O 4i, beside 3 Ga (1 of them tetrahedral). Another site or form lies close, and the other methods might prefer it. In HSE06, r²SCAN, TASK and LAK its effect on the Fermi level is uncertain. In TASK it mixes so much with the band that its mass is rough.", "HSE06": 180.0, "r²SCAN": 160.0, "TASK": 170.0, "LAK": 160.0}, {"member": "F", "note": "It takes the site O 4i, beside 3 Ga (1 of them tetrahedral). Another site or form lies close, and the other methods might prefer it.", "HSE06": 55.0, "r²SCAN": 45.0, "TASK": 46.0, "LAK": 49.0}, {"member": "S", "note": "It takes the site O 4i, beside 3 Ga (1 of them tetrahedral). In HSE06, r²SCAN, TASK and LAK a band edge isn't well defined.", "HSE06": 14.0, "r²SCAN": 15.0, "TASK": 16.0, "LAK": 17.0}, {"member": "Cl", "note": "It takes the site O 4i, beside 3 Ga (1 of them tetrahedral).", "HSE06": 34.0, "r²SCAN": 28.0, "TASK": 36.0, "LAK": 27.0}, {"member": "Se", "note": "It takes the site O 4i, beside 3 Ga (1 of them tetrahedral). In HSE06, r²SCAN, TASK and LAK other states lie between the host's edges, so the cell's own gap is narrower.", "HSE06": 24.0, "r²SCAN": 23.0, "TASK": 28.0, "LAK": 20.0}, {"member": "Br", "note": "It takes the site O 4i, beside 3 Ga (1 of them tetrahedral).", "HSE06": 66.0, "r²SCAN": 55.0, "TASK": 69.0, "LAK": 54.0}, {"member": "I", "note": "It takes the site O 4i, beside 3 Ga (1 of them tetrahedral). In HSE06, r²SCAN, TASK and LAK its effect on the Fermi level is uncertain. In r²SCAN, TASK and LAK a band edge isn't well defined.", "HSE06": 91.0, "r²SCAN": 78.0, "TASK": 94.0, "LAK": 78.0}], "agreement": {"margin": 10.0, "all methods": {"on_each_member's_sign": {"agree": 7, "disagree": 0}, "on_each_pair's_order": {"agree": 16, "disagree": 0, "too_close_to_tell": 5}}, "r²SCAN against HSE06": {"on_each_member's_sign": {"agree": 7, "disagree": 0}, "on_each_pair's_order": {"agree": 18, "disagree": 0, "too_close_to_tell": 3}, "mean_difference": -8.57, "mean_absolute_difference_as_percent_of_the_mean_size": 13.4, "mean_absolute_difference_in_changes_between_members_as_percent_of_their_mean_size": 13.9}, "TASK against HSE06": {"on_each_member's_sign": {"agree": 7, "disagree": 0}, "on_each_pair's_order": {"agree": 18, "disagree": 0, "too_close_to_tell": 3}, "mean_difference": -0.714, "mean_absolute_difference_as_percent_of_the_mean_size": 7.1, "mean_absolute_difference_in_changes_between_members_as_percent_of_their_mean_size": 10.1}, "LAK against HSE06": {"on_each_member's_sign": {"agree": 7, "disagree": 0}, "on_each_pair's_order": {"agree": 17, "disagree": 0, "too_close_to_tell": 4}, "mean_difference": -8.43, "mean_absolute_difference_as_percent_of_the_mean_size": 14.0, "mean_absolute_difference_in_changes_between_members_as_percent_of_their_mean_size": 14.0}}}]}